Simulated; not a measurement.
{"formula": "UAu2Al", "space_group": "Pnma", "property": "magnetic ground state among collinear orders", "method": {"name": "r²SCAN", "program": "dft", "known_error": "On compounds of Ce, Yb and the actinides in our tests, it told rightly whether a magnet has a net moment or is an antiferromagnet in 29 of 41, and gave moments to 30 of 43 that have no magnetic order. Its competing phases and elements may have used any of our builds. Put on one zero, their energies agreed within 0.13 meV per atom in nine of ten, but about one magnetic run in fifty ended in another state."}, "notes": ["The moments are spins alone, and a site's is that within a sphere whose radius is about 0.4 of its atom's shortest bond.", "The values with spin–orbit coupling rest on a further run, with no atom moved and the spins started along c. All the others leave it out. A small change in an actinide's spin doesn't show that the coupling matters little.", "A partly filled 5f shell has several states in r²SCAN, and a calculation can end in one that is up to 0.1 eV per atom above the lowest, with another gap and another ranking of the magnetic orders. In our tests, r²SCAN's volumes for metals with moments on uranium ran from 4% too small to 7% too large.", "The moments on uranium are the spins alone, without the orbital moment, which opposes the spin and is usually as large or larger. The real moments on uranium, and their order, may be quite different, and in many such metals they vanish.", "The fillings of the 5f orbitals in these states weren't compared, so some of the difference between them may not be a coupling of the spins.", "DFT can miss strong correlation in the 5f bands of uranium, so the real states at the Fermi level may be quite different.", "r²SCAN can give a metal moments that are too large, or that the real one lacks, and can choose the wrong order."], "caution": "Some of these results are doubtful; see the notes after them.", "structure": {"cell": {"a": 8.456, "b": 6.94, "c": 5.632}, "sites": [["U", "4c", 0.0589, 0.25, 0.1559], ["Au", "8d", 0.1732, 0.0449, 0.6257], ["Al", "4c", 0.3901, 0.25, 0.8428]], "relaxed_in": "r²SCAN", "starting_structure": "a calculated one from the Materials Project"}, "values": {"magnetic_order": "antiferromagnetic", "kind_of_order_is_decided_in_this_method": true, "net_moment_μB_per_formula_unit": 0.0, "site_moments_μB": {"U": [2.56, -2.56]}, "with_spin_orbit": {"sizes_of_spin_moments_μB": {"U": 2.37}}, "without_it_on_the_same_k_points": {"sizes_of_spin_moments_μB": {"U": 2.56}}, "list_of_orders": [{"order": "the ground state's order (spins opposed in none of the U–U pairs at 4.02 Å, all at 4.36 Å and none at 5.63 Å)", "energy_meV_per_magnetic_atom": -30}, {"order": "spins opposed in half of the U–U pairs at 4.02 Å, all at 4.36 Å and all at 5.63 Å", "energy_meV_per_magnetic_atom": -23}, {"order": "spins opposed in half of the U–U pairs at 4.02 Å, all at 4.36 Å and none at 5.63 Å", "energy_meV_per_magnetic_atom": -17.3}, {"order": "spins opposed in none of the U–U pairs at 4.02 Å, half at 4.36 Å and all at 5.63 Å", "energy_meV_per_magnetic_atom": -15.3}, {"order": "spins opposed in all of the U–U pairs at 4.02 Å, half at 4.36 Å and all at 5.63 Å", "energy_meV_per_magnetic_atom": -0.7}, {"order": "parallel spins", "energy_meV_per_magnetic_atom": 0}]}, "ground_state": {"method": "r²SCAN", "program": "dft", "energy_above_hull_meV_per_atom": 44}, "notes_on_the_results": {"notes": ["By their coarse meshes of k-points, the list's energies can be several meV off.", "Spins are parallel out to 4.02 Å, and opposed in all of the U–U pairs at 4.36 Å and in none at 5.30 Å. The spins form alternating (120) layers, 1.6 Å apart.", "This is the lowest state found from 14 collinear starts. The list's distances and energies, per U, are from rougher runs with fewer k-points, on the structure relaxed from parallel spins. With the full k-points, and relaxed only where that promised a gain, this state lies 29 meV per U below parallel spins. Relaxing this order promised next to no gain, so its structure is the one to which the parallel start relaxed. The list leaves out further states, from −13.4 up."]}}